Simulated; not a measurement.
{"formula": "Hg3CdH4", "space_group": "Immm", "property": "relaxed structure and formation energy", "method": {"name": "r²SCAN+rVV10", "program": "our DFT code", "known_error": "On layered crystals in our tests, it missed measured formation enthalpies by 0.08 eV per atom and volumes by 1.9% on average. Its competing phases and elements may have used any of our builds. Put on one zero, their energies agreed within 0.13 meV per atom in nine of ten, but about one magnetic run in fifty ended in another state."}, "notes": ["The values with spin–orbit coupling rest on a further run, with no atom moved. All the others leave it out. In our tests on six compounds, our DFT code and VASP differed by 0.01 eV per atom on average in the coupling's effect on the formation energy.", "The hull is built from a list of measured and predicted phases of these elements, in the same method. Most of those were relaxed by a learned potential and then loosely by DFT, which in a few left the potential's cell as it was.", "The states at the Fermi level are averaged over about 0.1 eV.", "The formation energy leaves out zero-point energy, which matters with so much hydrogen.", "A label such as Hg1 counts that element's sites, in the structure's order.", "The formation energy is relative to solid Hg, hcp Cd and H₂ molecules.", "Our list of phases has no other structure of this formula, so none was compared."], "values": {"formation_energy_eV_per_atom": 0.14, "energy_above_hull_meV_per_atom": 145, "cohesive_energy_eV_per_atom": 1.47, "band_gap_eV": 0.0, "states_at_fermi_level_per_eV_per_atom": 0.17, "unenhanced_sommerfeld_coefficient_mJ_per_K2_per_mol_of_atoms": 0.41, "density_g_per_cm3": 6.89, "volume_Å3_per_atom": 21.63, "magnetic_order": "none", "formation_energy_with_spin_orbit_eV_per_atom": 0.153, "band_gap_with_spin_orbit_eV": 0.0, "states_at_fermi_level_with_spin_orbit_per_eV_per_atom": 0.18, "dimensions_of_bonding": 2, "is_polar": false, "nearest_neighbours_Å": {"H–H": 0.75, "Hg–Cd": 2.87, "Hg–Hg": 3.26}, "neighbours": {"Hg1": "4 Cd at 2.87 Å and 6 Hg (4 at 3.26 and 2 at 3.33 Å)", "Hg2": "4 Hg (2 at 3.26 and 2 at 3.33 Å) and 2 Cd at 3.65 Å", "Cd": "8 Hg (4 at 2.87 and 4 at 3.65 Å) and 2 Cd at 3.33 Å", "H": "1 H at 0.75 Å"}, "lowest_mixture_of_other_formulas": [{"formula": "H2", "space_group": "I4/mmm", "share_of_atoms": 0.5, "formation_energy_eV_per_atom": -0.004, "structure_is_from": "the Materials Project"}, {"formula": "Hg4Cd3", "space_group": "I4/mmm", "share_of_atoms": 0.292, "formation_energy_eV_per_atom": -0.009, "structure_is_from": "Alexandria"}, {"formula": "Hg", "share_of_atoms": 0.208}], "energy_above_that_mixture_meV_per_atom": 145}, "structure": {"cell": {"a": 3.325, "b": 4.687, "c": 22.199}, "sites": [["Hg", "2a", 0, 0, 0], ["Hg", "4j", 0.5, 0, 0.1261], ["Cd", "2c", 0.5, 0.5, 0], ["H", "8m", 0.3878, 0, 0.2807]], "relaxed_in": "r²SCAN+rVV10", "before_relaxation": {"source": "a calculated one from the Alexandria database", "space_group": "Immm", "cell": {"a": 3.508, "b": 4.791, "c": 22.77}, "sites": [["Hg", "2a", 0, 0, 0], ["Hg", "4j", 0.5, 0, 0.1277], ["Cd", "2c", 0.5, 0.5, 0], ["H", "8m", 0.3931, 0, 0.2818]]}}, "notes_on_the_results": {"notes": ["DFT reaches this structure both by itself and after a learned potential has taken the relaxation's first steps. No distortion of lower symmetry was looked for, except any that an order of spins or orbitals brings, so the crystal may be unstable against one.", "The strongest bonds, judged by their lengths, form layers and separate H₂ groups, and the shortest contact between those is H–H at 2.58 Å. That joins two of one kind of part, and not parts of different kinds.", "No lower state came from starting with parallel spins.", "Its electrons could fill whole bands, but these overlap the next by at least 1.32 eV."]}, "run_times": {"relaxation_and_ground_state": ["The learned potential PET-MAD, first guess at the structure, which DFT may not use (8 atoms): 14 s on 4 vCPUs (Intel Xeon).", "Our DFT code, r²SCAN+rVV10 single point, 5 runs (8 atoms): from 9 s (192 k-points, light settings) to 16 s (49 k-points, spin-polarised) on 4 vCPUs (Intel Xeon), summing to 69 s.", "Our DFT code, r²SCAN+rVV10 relaxation, 4 runs (8 atoms): from 8 s (192 k-points, 12 steps) to 31 s (640 k-points, 8 steps) on 16 vCPUs, summing to 85 s.", "Our DFT code, r²SCAN+rVV10 relaxation, 2 runs (8 atoms, 96 k-points): 20 s (5 steps) and 23 s (7 steps) on 4 vCPUs (Intel Xeon).", "Our DFT code, r²SCAN+rVV10 single point with band energies (8 atoms, 336 k-points, bands at 229 k-points): 12 s on 16 vCPUs (Intel Xeon).", "Our DFT code, r²SCAN+rVV10 single point with density of states (8 atoms, 120 k-points, 960-point k-mesh for the density of states): 8 s on 16 vCPUs (Intel Xeon).", "Our DFT code, r²SCAN+rVV10+SOC single point with density of states (8 atoms, 120 k-points, 960-point k-mesh for the density of states): 15 s on 16 vCPUs (AMD EPYC).", "Together these used 40 vCPU-minutes."]}}